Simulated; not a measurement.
{"formula": "V3Rh2Ir3", "space_group": "Immm", "property": "electric field gradients and quadrupole couplings", "method": {"name": "r²SCAN", "program": "dft", "known_error": "These runs use the DFT code's usual PAW data, as the ground state did."}, "notes": ["The gradients are for atoms at rest. Vzz is the tensor's principal value of largest size. A coupling is the size of eQVzz/h, for the isotope's tabulated quadrupole moment Q (Stone, IAEA, INDC(NDS)-0833, 2021). A site's number counts its element's sites in the structure's order.", "Spin–orbit coupling is left out, which can move the gradients at and beside Ir. In our tests it moved some heavy elements' by next to nothing, and Bi's in Bi₂Se₃ by over half.", "The gradients are those of the magnetic state, whose order, uneven filling of the orbitals or slight distortion can give a site a gradient or an asymmetry that the structure's symmetry forbids. Where it makes a site's atoms differ, the largest is given. An NQR line leaves out the hyperfine field of that order, which would split it.", "The remaining notes are on the crystal's structure and ground state.", "r²SCAN can give a metal moments that are too large, or that the real one lacks, and can choose the wrong order."], "caution": "Some of these results are doubtful; see the notes after them.", "structure": {"cell": {"a": 3.669, "b": 3.853, "c": 15.486}, "sites": [["V", "2a", 0, 0, 0], ["V", "4j", 0.5, 0, 0.3706], ["Rh", "4i", 0, 0, 0.2527], ["Ir", "2c", 0.5, 0.5, 0], ["Ir", "4j", 0.5, 0, 0.1238]], "relaxed_in": "r²SCAN", "starting_structure": "a calculated one from the Alexandria database"}, "values": {"sites": {"V1": {"Vzz_1e21_V_per_m2": -0.94, "asymmetry": 0.34, "isotope": "51V", "quadrupole_coupling_size_MHz": 1.18, "highest_NQR_line_MHz": 0.25}, "V2": {"Vzz_1e21_V_per_m2": 0.51, "asymmetry": 0.23, "isotope": "51V", "quadrupole_coupling_size_MHz": 0.644, "highest_NQR_line_MHz": 0.137}, "Rh": {"Vzz_1e21_V_per_m2": 1.0, "asymmetry": 0.91}, "Ir1": {"Vzz_1e21_V_per_m2": 10.9, "asymmetry": 0.37, "Vzz_axis": "along a", "isotope": "191Ir", "quadrupole_coupling_size_MHz": 216, "highest_NQR_line_MHz": 110}, "Ir2": {"Vzz_1e21_V_per_m2": 9.09, "asymmetry": 0.66, "Vzz_axis": "along a", "isotope": "191Ir", "quadrupole_coupling_size_MHz": 179, "highest_NQR_line_MHz": 95.9}}}, "ground_state": {"method": "r²SCAN", "program": "dft", "energy_above_hull_meV_per_atom": 58, "magnetic_order": "ferromagnetic", "kind_of_order_is_decided_in_this_method": false}, "notes_on_the_results": {"notes": ["By Löwdin's projections in the DFT code, Ir1's d orbitals hold 7.94 electrons, and dxy + dx²−y² − (dxz + dyz)/2 − dz² is −0.07, with z along the axis of Vzz; Ir2's d orbitals hold 7.93 electrons, and dxy + dx²−y² − (dxz + dyz)/2 − dz² is −0.05, with z along the axis of Vzz. These counts move charge from anions to cations, so they compare only between sites with like neighbours, and to about 0.03 electron. A positive imbalance makes Vzz more positive, but uneven p orbitals, which aren't counted, often outweigh it.", "The gradient at Ir1 and Ir2 is less sure than the known error says.", "At V1, V2 and Rh, a coarser mesh of k-points may change the gradient by up to a quarter, or by 0.04 × 10²¹ V/m² where it is small.", "Where the asymmetry is near 1, Vzz's sign and axis say little.", "The remaining notes are on the crystal's structure and ground state.", "The magnetic order is undecided, since the lowest states are too close to rank with confidence."]}, "run_times": {"this_property": ["r²SCAN single point with electric field gradients (8 atoms, 3,888 k-points, spin-polarised): 63 s on 16 vCPUs (Intel Xeon).", "r²SCAN single point with electric field gradients on a coarser k-mesh as a check (8 atoms, 1,728 k-points, spin-polarised): 44 s on 16 vCPUs (Intel Xeon).", "r²SCAN single point (8 atoms, 800 k-points, spin-polarised): 44 s on 16 vCPUs (AMD EPYC).", "Together these used 40 vCPU-minutes."]}}